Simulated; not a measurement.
{"formula": "Cs3PdAu2Br9", "space_group": "P-3m1", "property": "Bader charges", "method": {"name": "r²SCAN+rVV10, with Bader's analysis of the density", "program": "our DFT code", "known_error": "In our tests on over 100 crystals, our DFT code's and VASP's mean charges of an element differed by 0.01 e in the median, and by about 0.3 e at most, in perchlorates, where our DFT code's match a calculation with all the electrons."}, "notes": ["A Bader charge is not an oxidation state: in a salt it's usually smaller, and in an alloy it also counts how the atoms share the space.", "Our own script averages the atoms' charges, and gives any maximum of the density on a bond between two like atoms of a non-metal or metalloid to those atoms.", "Electrons between the atoms, as in an electride, count as an atom's unless the density has a maximum there.", "The values leave out spin–orbit coupling."], "caution": "The crystal's structure or ground state is in some doubt; see the notes after the results.", "values": {"mean_charges_e": {"Cs": 0.85, "Pd": 0.53, "Au": 0.43, "Br": -0.44}, "mean_basin_volumes_Å3": {"Cs": 35.9, "Pd": 16.2, "Au": 19.9, "Br": 32.0}}, "structure": {"cell": {"a": 7.528, "c": 9.198}, "sites": [["Cs", "1a", 0, 0, 0], ["Cs", "2d", "1/3", "2/3", 0.3326], ["Pd", "1b", 0, 0, 0.5], ["Au", "2d", "1/3", "2/3", 0.8294], ["Br", "3e", 0.5, 0, 0], ["Br", "6i", 0.1631, 0.8369, 0.6616]], "relaxed_in": "r²SCAN+rVV10", "starting_structure": "a calculated one from the Alexandria database"}, "ground_state": {"method": "r²SCAN+rVV10", "program": "our DFT code", "energy_above_hull_meV_per_atom": 22, "magnetic_order": "none"}, "notes_on_the_results": {"notes": ["The remaining notes are on the crystal's structure and ground state.", "In our runs, under 1% of the halogen-rich crystals that began from a measured structure were metals without moments. So the real crystal may distort, split its valences or take moments, and have a gap, though HSE06 seldom opened one in such a metal's own structure."]}, "run_times": {"this_property": ["Our DFT code, r²SCAN+rVV10 single point with Bader charges (15 atoms, 288 k-points): 19 s on 16 vCPUs (Intel Xeon)."]}}